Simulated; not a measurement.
{"formula": "WIr2", "space_group": "Cmcm", "property": "electric field gradients and quadrupole couplings", "method": {"name": "r²SCAN", "program": "dft", "known_error": "These runs use's own PAW data, which differ from the ground state's."}, "notes": ["The gradients are for atoms at rest. Vzz is the tensor's principal value of largest size. A coupling is the size of eQVzz/h, for the isotope's tabulated quadrupole moment Q (Stone, IAEA, INDC(NDS)-0833, 2021). A site's number counts its element's sites in the structure's order.", "Spin–orbit coupling is left out, which can move the gradients at and beside W and Ir. In our tests it moved some heavy elements' by next to nothing, and Bi's in Bi₂Se₃ by over half.", "We haven't compared a gradient at W with measurement, so the known error doesn't cover it."], "caution": "Some of these results are doubtful; see the notes after them.", "values": {"sites": {"W": {"Vzz_1e21_V_per_m2": -5.24, "asymmetry": 0.03}, "Ir1": {"Vzz_1e21_V_per_m2": -12.6, "asymmetry": 0.06, "Vzz_axis": "along c", "isotope": "191Ir", "quadrupole_coupling_size_MHz": 249, "highest_NQR_line_MHz": 125}, "Ir2": {"Vzz_1e21_V_per_m2": 6.91, "asymmetry": 0.04, "Vzz_axis": "along a (towards a neighbouring Ir)", "isotope": "191Ir", "quadrupole_coupling_size_MHz": 136, "highest_NQR_line_MHz": 68.2}}}, "structure": {"cell": {"a": 2.771, "b": 14.372, "c": 4.402}, "sites": [["W", "4c", 0, 0.1116, 0.25], ["Ir", "4c", 0, 0.4439, 0.25], ["Ir", "4c", 0, 0.7757, 0.25]], "relaxed_in": "r²SCAN", "starting_structure": "a calculated one from the Alexandria database"}, "ground_state": {"method": "r²SCAN", "program": "dft", "energy_above_hull_meV_per_atom": 23, "magnetic_order": "none"}, "notes_on_the_results": {"notes": ["By Löwdin's projections in the DFT code, Ir1's d orbitals hold 7.87 electrons, and dxy + dx²−y² − (dxz + dyz)/2 − dz² is +0.01, with z along the axis of Vzz; Ir2's d orbitals hold 7.87 electrons, and dxy + dx²−y² − (dxz + dyz)/2 − dz² is −0.01, with z along the axis of Vzz. These counts move charge from anions to cations, so they compare only between sites with like neighbours, and to about 0.03 electron. A positive imbalance makes Vzz more positive, but uneven p orbitals, which aren't counted, often outweigh it.", "The gradient at Ir1 and Ir2 is less sure than the known error says.", "At W, a coarser mesh of k-points may change the gradient by up to a quarter, or by 0.04 × 10²¹ V/m² where it is small.", "The remaining notes are on the crystal's structure and ground state.", "The crystal lies 23 meV per atom above another structure of this formula, one from Alexandria in space group Pnma."]}, "run_times": {"this_property": ["r²SCAN single point with electric field gradients (6 atoms, 4,800 k-points): 51 s on 4 vCPUs (Intel Xeon).", "r²SCAN single point with electric field gradients on a coarser k-mesh as a check (6 atoms, 2,304 k-points): 61 s on 4 vCPUs (Intel Xeon).", "r²SCAN single point (6 atoms, 1,080 k-points): 42 s on 4 vCPUs (Intel Xeon).", "Together these used 10 vCPU-minutes."]}}